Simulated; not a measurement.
{"formula": "Cr", "space_group": "Im-3m", "property": "the elastic constants, and the bulk, shear and Young's moduli", "method": {"name": "small strains, starting from the crystal as relaxed in LAK", "program": "VASP 6.6.1", "run_in": "LAK", "as_run": ["VASP strained the relaxed crystal, in LAK."], "in_general": "The cell is strained slightly along each independent direction, its atoms are relaxed, and the elastic constants are read from the stresses, in the ground state's own method and magnetic order. The moduli are Hill's means for a dense polycrystal at 0 K. They say how a perfect crystal gives at first, and nothing of when it yields or breaks. Our DFT code, VASP or ABINIT gives the forces and stresses, and our own scripts fit the constants to them. Outside our DFT code they also relax the atoms, and they correct VASP's stress for its cutoff."}, "notes": ["VASP strained the relaxed crystal, in LAK."], "structure": {"cell": {"a": 3.021}, "sites": [["Cr", "2a", 0, 0, 0]], "relaxed_in": "LAK", "starting_structure": "a measured one from the Crystallography Open Database"}, "values": {"bulk_modulus_in_GPa": 135, "shear_modulus_in_GPa": 139, "Young's_modulus_in_GPa": 310}, "notes_on_the_results": {"notes": ["Elastic constants in GPa (atoms relaxed under strains of about 1%): C₁₁ = 347, C₁₂ = 28.2, C₄₄ = 127.", "A polycrystal, by Hill's mean: bulk modulus 135 GPa, shear modulus 139 GPa, Young's modulus 310 GPa, Poisson's ratio 0.12."]}, "run_times": {"this_calculation": ["The learned potential PET-OMat, finite-difference Hessian to precondition DFT's relaxation, 3 runs (2 atoms): 1 s each on 4 vCPUs (AMD EPYC), summing to 3 s.", "VASP, LAK relaxation in a fixed cell for the elastic constants, 2 runs (2 atoms, 27×27×27 k-mesh, spin-polarised, 1 step): 5.7 to 8.2 min each on 32 vCPUs (AMD EPYC).", "VASP, LAK relaxation in a fixed cell for the elastic constants (2 atoms, 27×27×27 k-mesh, spin-polarised, 1 step): 71 s on 16 vCPUs (AMD EPYC).", "Together these used 7.7 vCPU-hours."]}}